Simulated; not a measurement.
{"material": "amorphous Al₀.₇Sm₀.₃O₁.₅ on SiGe", "family": "amorphous insulators on silicon, germanium and other cubic channels", "design": {"channel": "SiGe", "host": "Al", "guest": "Sm", "share": 0.3, "nitrogen": 0}, "what": "one cell of amorphous Al₀.₇Sm₀.₃O₁.₅", "formula": "Al32Sm14O69", "method": "Quenched from the melt with the learned potential PET-MAD, which also gave the vibrations, and relaxed with its cell in r²SCAN (our DFT code). The gap with vibrations is from one snapshot, so its difference from the gap at rest is noisy. A gap is at Γ. It passes over one filled level for every 20 anions, and up to as many empty ones that are spread over fewer than ten atoms. Our DFT code is version 0.2.0, and VASP is version 6.6.1, in our patched build r10. PET-MAD gives forces in two ways, as the gradient of its energy and by a quicker direct prediction, which needn't agree with it. This cell was quenched with the gradient, and the glasses in the method's own check against measurements with the direct forces. The optical permittivity is from r²SCAN in VASP.", "check_against_measurements": {"summary": "This method failed its check, against internal photoemission from one group on 12 channels and photoemission from seven groups on silicon. Between channels, a change in the insulator's conduction edge over the channel's valence edge was 0.68 eV off (root mean square), where 0.5 was allowed and predicting no change gives 0.70. A change of insulator was 0.69 eV off for electrons, against 0.64, and 0.87 for holes, against 0.92. Without silica, both were about twice as far off as predicting no change. Against internal photoemission, the conduction edges of insulators other than silica lay 0.5 eV too low on silicon, on average, and 0.5 eV too high on germanium. Barriers for holes were 0.7 eV too high on average, and Al₂O₃'s and HfO₂'s on silicon 0.9 to 2.3 eV too high. Nine of the alloy channels weren't compared, SiGe among them. The channel's gap, which the barrier for electrons subtracts, is unchecked, as are the density, the permittivity and the bonds.", "properties": {}}, "known_limit": "Where our DFT code holds a lanthanide's 4f shell in the core, it uses pslibrary's PAW files with an added f projector. That projector was set by agreement with VASP, so a repeat in VASP isn't wholly independent.", "caveats": ["The learned potential treated Sm as Y. DFT has Sm with its 4f shell in the core, so the edges leave out any 4f levels.", "By our own rule, a cell is partly crystallised if its cations' strongest Bragg peak is over half a perfect crystal's. Glassy ones have 0.15 to 0.4 of it, and some lie between.", "The hybrid's gaps of these glasses can miss those of real films by about 2 eV either way. Silica's is 9.9 eV against a measured 8.9 (Afanas'ev and Stesmans, 2000)."], "quench_ps": 13.8, "partly_crystallised": false, "density_g_cm3": 4.576, "optical_permittivity_zz": 3.079, "gap_ev": {"r2scan": 4.353, "hse06": 5.388, "dielectric_dependent_pbe0": 6.83, "dielectric_dependent_pbe0_with_vibrations": 6.615}, "cations": {"Al": {"anions_around": 4.344, "median_bond_angstrom": 1.784}, "Sm": {"anions_around": 6.643, "median_bond_angstrom": 2.39}}, "largest_force_left_ev_angstrom": 0.031, "structure_from_learned_potential": {"lattice_angstrom": [[11.315, 0.0, 0.0], [0.0, 11.315, 0.0], [0.0, 0.0, 11.315]], "sites_fractional": [["Sm", 0.718, 0.2576, 0.5153], ["Al", 0.7676, 0.8415, 0.0745], ["Al", 0.5082, 0.4576, 0.1135], ["Al", 0.8861, 0.409, 0.3451], ["Al", 0.6931, 0.9017, 0.5695], ["O", 0.2754, 0.2556, 0.3255], ["O", 0.8765, 0.4459, 0.4986], ["O", 0.9153, 0.0649, 0.2872], ["Al", 0.7702, 0.7544, 0.7889], ["Sm", 0.2384, 0.7815, 0.0178], ["O", 0.0631, 0.5063, 0.849], ["O", 0.6239, 0.5391, 0.2152], ["Al", 0.2568, 0.5017, 0.1878], ["O", 0.543, 0.5816, 0.4907], ["O", 0.4016, 0.8984, 0.0115], ["O", 0.0198, 0.0169, 0.6407], ["O", 0.4516, 0.4446, 0.7258], ["O", 0.3694, 0.4016, 0.4848], ["O", 0.7787, 0.4927, 0.0134], ["Al", 0.4063, 0.336, 0.3483], ["O", 0.7547, 0.0088, 0.678], ["Al", 0.1464, 0.6304, 0.4278], ["Al", 0.9876, 0.8368, 0.9444], ["Al", 0.7644, 0.0545, 0.2735], ["O", 0.6798, 0.122, 0.9142], ["O", 0.4026, 0.4503, 0.2379], ["Sm", 0.2098, 0.2191, 0.1301], ["O", 0.0536, 0.6974, 0.9759], ["O", 0.3854, 0.1275, 0.133], ["Al", 0.6597, 0.5077, 0.9095], ["O", 0.5005, 0.973, 0.2595], ["Al", 0.0213, 0.6461, 0.7947], ["Al", 0.9866, 0.4712, 0.6073], ["O", 0.3832, 0.0872, 0.4558], ["O", 0.5369, 0.7455, 0.3241], ["O", 0.5268, 0.2406, 0.3349], ["O", 0.755, 0.6465, 0.4011], ["Sm", 0.3424, 0.4947, 0.8974], ["O", 0.8292, 0.9102, 0.4868], ["Sm", 0.7786, 0.271, 0.9889], ["O", 0.5363, 0.9481, 0.785], ["Al", 0.6509, 0.2657, 0.2419], ["O", 0.7233, 0.8631, 0.8951], ["Al", 0.5211, 0.0707, 0.3876], ["Al", 0.2927, 0.7266, 0.7171], ["O", 0.0574, 0.1728, 0.8121], ["O", 0.1241, 0.1751, 0.4931], ["O", 0.956, 0.3333, 0.9478], ["O", 0.3999, 0.3655, 0.0242], ["Al", 0.6778, 0.0023, 0.82], ["Al", 0.1128, 0.076, 0.9227], ["O", 0.0558, 0.1049, 0.0638], ["O", 0.9213, 0.7747, 0.8145], ["O", 0.1258, 0.1, 0.2767], ["O", 0.677, 0.0936, 0.3938], ["O", 0.7269, 0.1548, 0.1627], ["Al", 0.0008, 0.1624, 0.3817], ["Sm", 0.4953, 0.2006, 0.9911], ["O", 0.8942, 0.4991, 0.2199], ["O", 0.2552, 0.1383, 0.9424], ["O", 0.6896, 0.6256, 0.8155], ["O", 0.7092, 0.7695, 0.646], ["O", 0.2846, 0.605, 0.0768], ["O", 0.3491, 0.7036, 0.8582], ["O", 0.1147, 0.9205, 0.9146], ["Sm", 0.4235, 0.7727, 0.4856], ["O", 0.6081, 0.3321, 0.1084], ["O", 0.1385, 0.7199, 0.7204], ["Al", 0.6114, 0.6136, 0.3521], ["Al", 0.2363, 0.1049, 0.3986], ["Al", 0.2878, 0.2177, 0.8134], ["O", 0.6438, 0.3577, 0.8627], ["O", 0.4434, 0.217, 0.8055], ["O", 0.5708, 0.1937, 0.6243], ["O", 0.2568, 0.7369, 0.3924], ["O", 0.9154, 0.5823, 0.6879], ["O", 0.7479, 0.3375, 0.3366], ["Al", 0.0178, 0.0081, 0.1797], ["Al", 0.5568, 0.3212, 0.7277], ["Al", 0.0936, 0.1627, 0.6549], ["Sm", 0.8826, 0.781, 0.3372], ["O", 0.0446, 0.8627, 0.2387], ["O", 0.6595, 0.4035, 0.6268], ["O", 0.5512, 0.9334, 0.5129], ["Sm", 0.1697, 0.3664, 0.4521], ["O", 0.2499, 0.1389, 0.6847], ["O", 0.8899, 0.1601, 0.5049], ["O", 0.6114, 0.8144, 0.0838], ["O", 0.2696, 0.8881, 0.1918], ["O", 0.5301, 0.5541, 0.9857], ["O", 0.1936, 0.9548, 0.4331], ["O", 0.2217, 0.3533, 0.8329], ["Al", 0.0622, 0.3431, 0.8266], ["Al", 0.5911, 0.8513, 0.2307], ["Al", 0.7675, 0.5628, 0.1532], ["Sm", 0.5224, 0.7928, 0.9132], ["O", 0.7412, 0.9042, 0.2376], ["O", 0.1148, 0.5281, 0.5406], ["O", 0.3549, 0.6338, 0.6104], ["O", 0.176, 0.5245, 0.3191], ["O", 0.0069, 0.3127, 0.3429], ["O", 0.037, 0.7404, 0.4489], ["O", 0.3169, 0.8617, 0.6397], ["Al", 0.8793, 0.0267, 0.5805], ["Al", 0.3875, 0.9758, 0.1453], ["O", 0.1579, 0.4053, 0.1127], ["O", 0.8177, 0.7086, 0.1428], ["Al", 0.1818, 0.8561, 0.315], ["Sm", 0.0048, 0.5002, 0.0396], ["Al", 0.4363, 0.5033, 0.5824], ["Sm", 0.1204, 0.8655, 0.5856], ["Sm", 0.7379, 0.5729, 0.5907], ["Sm", 0.4317, 0.055, 0.6528], ["O", 0.042, 0.3319, 0.6608], ["O", 0.904, 0.916, 0.0499]]}, "structure_after_r2scan": {"lattice_angstrom": [[11.58, -0.268, 0.003], [-0.268, 11.423, -0.091], [0.003, -0.091, 11.178]], "sites_fractional": [["Sm", 0.7172, 0.2614, 0.5155], ["Al", 0.7692, 0.8419, 0.071], ["Al", 0.5105, 0.4487, 0.1149], ["Al", 0.8892, 0.408, 0.3466], ["Al", 0.6882, 0.9049, 0.5685], ["O", 0.2801, 0.2553, 0.3336], ["O", 0.8661, 0.4373, 0.5054], ["O", 0.9158, 0.0682, 0.2821], ["Al", 0.7727, 0.761, 0.7895], ["Sm", 0.2381, 0.7859, 0.0178], ["O", 0.0809, 0.5052, 0.8517], ["O", 0.6271, 0.5326, 0.2161], ["Al", 0.2659, 0.5066, 0.1973], ["O", 0.542, 0.5957, 0.4876], ["O", 0.4093, 0.9033, 0.0144], ["O", 0.0085, 0.0192, 0.639], ["O", 0.4456, 0.4434, 0.7374], ["O", 0.3823, 0.3999, 0.4908], ["O", 0.7748, 0.4911, 0.0137], ["Al", 0.4128, 0.334, 0.3522], ["O", 0.7527, 0.0166, 0.673], ["Al", 0.1359, 0.6336, 0.4278], ["Al", 0.9871, 0.8361, 0.9402], ["Al", 0.7666, 0.059, 0.2693], ["O", 0.6739, 0.1243, 0.9077], ["O", 0.4057, 0.4493, 0.2415], ["Sm", 0.218, 0.2227, 0.1306], ["O", 0.0474, 0.6976, 0.9695], ["O", 0.3845, 0.124, 0.1435], ["Al", 0.6585, 0.5094, 0.9092], ["O", 0.5069, 0.9705, 0.257], ["Al", 0.0236, 0.6398, 0.802], ["Al", 0.9792, 0.4648, 0.6115], ["O", 0.3837, 0.0821, 0.4491], ["O", 0.5437, 0.7445, 0.3151], ["O", 0.5308, 0.2433, 0.3387], ["O", 0.7547, 0.6451, 0.3989], ["Sm", 0.3339, 0.4914, 0.9042], ["O", 0.8182, 0.9152, 0.4804], ["Sm", 0.7766, 0.2762, 0.9857], ["O", 0.5422, 0.9435, 0.7792], ["Al", 0.6503, 0.2615, 0.2397], ["O", 0.731, 0.8723, 0.892], ["Al", 0.5229, 0.0664, 0.3886], ["Al", 0.2915, 0.7153, 0.7147], ["O", 0.0585, 0.1723, 0.8142], ["O", 0.1228, 0.1787, 0.4949], ["O", 0.9609, 0.3368, 0.9488], ["O", 0.398, 0.3552, 0.0284], ["Al", 0.68, 0.0036, 0.8158], ["Al", 0.1133, 0.0739, 0.9194], ["O", 0.0617, 0.1015, 0.0624], ["O", 0.9228, 0.7723, 0.8077], ["O", 0.1239, 0.1034, 0.2802], ["O", 0.6761, 0.0978, 0.3877], ["O", 0.726, 0.1551, 0.1588], ["Al", 0.0034, 0.1691, 0.3803], ["Sm", 0.4897, 0.1868, 0.9881], ["O", 0.8952, 0.5079, 0.2276], ["O", 0.2583, 0.1308, 0.9379], ["O", 0.6903, 0.6314, 0.8191], ["O", 0.7095, 0.7763, 0.6471], ["O", 0.2834, 0.6147, 0.0898], ["O", 0.344, 0.7008, 0.8601], ["O", 0.1113, 0.9209, 0.9025], ["Sm", 0.4225, 0.7648, 0.4798], ["O", 0.604, 0.3258, 0.1073], ["O", 0.1404, 0.7098, 0.7224], ["Al", 0.6124, 0.6168, 0.3485], ["Al", 0.2353, 0.108, 0.402], ["Al", 0.2836, 0.2117, 0.8083], ["O", 0.6466, 0.3633, 0.8482], ["O", 0.4348, 0.2158, 0.7977], ["O", 0.5721, 0.1946, 0.6283], ["O", 0.2461, 0.7422, 0.3954], ["O", 0.9139, 0.5662, 0.7042], ["O", 0.7544, 0.3346, 0.3271], ["Al", 0.0203, 0.0099, 0.1804], ["Al", 0.5449, 0.3232, 0.7256], ["Al", 0.0883, 0.1595, 0.6546], ["Sm", 0.8815, 0.7864, 0.3321], ["O", 0.0503, 0.8671, 0.2346], ["O", 0.6167, 0.4189, 0.6045], ["O", 0.5513, 0.9368, 0.5092], ["Sm", 0.1829, 0.3733, 0.4717], ["O", 0.24, 0.1271, 0.6815], ["O", 0.8911, 0.1631, 0.5006], ["O", 0.6158, 0.8103, 0.0771], ["O", 0.273, 0.8899, 0.2002], ["O", 0.5313, 0.5452, 0.9882], ["O", 0.1877, 0.9603, 0.4394], ["O", 0.2204, 0.343, 0.8276], ["Al", 0.0654, 0.3426, 0.8279], ["Al", 0.5935, 0.8531, 0.2233], ["Al", 0.7694, 0.5615, 0.1557], ["Sm", 0.5232, 0.7876, 0.9058], ["O", 0.7408, 0.9099, 0.2291], ["O", 0.0969, 0.5329, 0.5391], ["O", 0.3626, 0.6234, 0.6151], ["O", 0.185, 0.5257, 0.3282], ["O", 0.0092, 0.3197, 0.3461], ["O", 0.0325, 0.7421, 0.4493], ["O", 0.3183, 0.8528, 0.6434], ["Al", 0.8748, 0.031, 0.574], ["Al", 0.3904, 0.9752, 0.1523], ["O", 0.1708, 0.4108, 0.1131], ["O", 0.8125, 0.7094, 0.1388], ["Al", 0.1794, 0.8608, 0.3199], ["Sm", 0.0164, 0.5028, 0.0494], ["Al", 0.4586, 0.4996, 0.5892], ["Sm", 0.1185, 0.868, 0.601], ["Sm", 0.7371, 0.5768, 0.591], ["Sm", 0.4278, 0.0486, 0.6528], ["O", 0.0392, 0.3315, 0.6623], ["O", 0.9087, 0.9116, 0.0497]]}, "run_times": ["r²SCAN and HSE06 on the channel's crystal in our DFT code (8 atoms): 40 s on 16 vCPUs (AMD EPYC).", "melt and quench of the insulator on the channel with PET-MAD, 10 runs (229 atoms): 768 to 1,662 s each on 16 vCPUs (AMD EPYC, Intel Xeon).", "r²SCAN relaxation of the stack in our DFT code, 10 runs (229 atoms): 138 to 386 s each on 16 vCPUs (AMD EPYC, Intel Xeon).", "melt, quench and vibrations of the glass with PET-MAD, on its energy's gradient, 6 runs (115 atoms): 4,129 to 4,262 s each on 4 vCPUs (AMD EPYC).", "r²SCAN relaxation of the glass in our DFT code, 6 runs (115 atoms): 127 to 180 s each on 16 vCPUs (AMD EPYC, Intel Xeon).", "levels of the glass in our DFT code, once with HSE06 and twice with dielectric-dependent PBE0, 6 runs (115 atoms): 174 to 303 s each on 16 vCPUs (AMD EPYC, Intel Xeon)."]}